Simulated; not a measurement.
{"formula": "BaCu2Se2", "space_group": "Fddd", "property": "relaxed structure and formation energy", "method": {"name": "r²SCAN", "program": "dft", "known_error": "On compounds other than oxides and halides in our tests, it missed measured formation enthalpies by 0.06 eV per atom and volumes by 1.6% on average. Its competing phases and elements may have used any of our builds. Put on one zero, their energies agreed within 0.13 meV per atom in nine of ten, but about one magnetic run in fifty ended in another state."}, "notes": ["A learned potential took the relaxation's first steps, and DFT finished it. No distortion of lower symmetry was looked for, except any that an order of spins or orbitals brings, so the crystal may be unstable against one.", "The hull is built from a list of measured and predicted phases of these elements, in the same method. Most of those were relaxed by a learned potential and then loosely by DFT, which in a few left the potential's cell as it was.", "In our tests the cohesive energies of 22 transition metals missed by 0.4 eV per atom on average, and a compound carries its elements' errors in proportion.", "The formation energy is relative to bcc Ba, fcc Cu and trigonal Se.", "r²SCAN puts Cu's and Ag's filled d levels too high, so such a compound's gap is typically 0.6 to 1.1 eV too narrow, and can close."], "structure": {"origin_choice": 2, "cell": {"a": 7.817, "b": 10.705, "c": 10.86}, "sites": [["Ba", "8a", 0.125, 0.125, 0.125], ["Cu", "16f", 0.125, 0.5078, 0.125], ["Se", "16g", 0.125, 0.125, 0.4251]], "relaxed_in": "r²SCAN", "before_relaxation": {"source": "a calculated one from the Alexandria database", "space_group": "Fddd", "origin_choice": 2, "cell": {"a": 7.966, "b": 10.703, "c": 10.953}, "sites": [["Ba", "8a", 0.125, 0.125, 0.125], ["Cu", "16f", 0.125, 0.5055, 0.125], ["Se", "16g", 0.125, 0.125, 0.4254]]}}, "values": {"formation_energy_eV_per_atom": -0.989, "energy_above_hull_meV_per_atom": 62, "cohesive_energy_eV_per_atom": 3.97, "band_gap_eV": 1.06, "gap_is_direct": true, "least_direct_gap_eV": 1.06, "density_g_per_cm3": 6.17, "volume_Å3_per_atom": 22.72, "magnetic_order": "none", "dimensions_of_bonding": 3, "is_polar": false, "nearest_neighbours_Å": {"Cu–Se": 2.48, "Ba–Se": 3.26}, "neighbours": {"Ba": "6 Se (2 at 3.26 and 4 at 3.36 Å)", "Cu": "4 Se (2 at 2.48 and 2 at 2.51 Å) and 1 Cu at 2.51 Å [CuSe₄ tetrahedron, angles 96 to 120°]", "Se": "4 Cu (2 at 2.48 and 2 at 2.51 Å) and 3 Ba (1 at 3.26 and 2 at 3.36 Å)"}, "shortest_distances_of_other_pairs_Å": {"Ba–Cu": 3.64}, "lowest_mixture_of_other_formulas": [{"formula": "Cu3Se2", "space_group": "P-42_1m", "share_of_atoms": 0.5, "formation_energy_eV_per_atom": -0.191, "structure_is_from": "the Materials Project"}, {"formula": "BaSe", "space_group": "Fm-3m", "share_of_atoms": 0.4, "formation_energy_eV_per_atom": -2.389, "structure_is_from": "the Materials Project"}, {"formula": "Cu", "share_of_atoms": 0.1}], "energy_above_that_mixture_meV_per_atom": 62}, "measured": ["Measured on Ba(CuSe)2 (Pnma): band gap 1.8 eV (powder, 295 K, diffuse reflectance).", "Measured on Ba(CuSe)2 (Pnma): band gap 1.63 eV (diffuse reflectance).", "Measured on BaCu2Se2 (Pnma): optical gap 1.8 eV (roughly, at room temperature, by optical transmission and diffuse reflectance, on a polycrystal).", "Measured on BaCu2Se2 (Pnma): volume 21.75 Å³/atom (diffraction)."], "notes_on_the_results": {"notes": ["Through its 6 Se, Ba shares edges with 4 Ba and 6 Cu, and corners with 4 Ba (Ba–Se–Ba 161°) and 12 Cu. Through its 4 Se, Cu shares edges with 3 Ba and 3 Cu, and corners with 6 Ba and 6 Cu (Cu–Se–Cu 119 to 155°).", "Another structure of this formula, a measured one (COD 1521194) in space group Pnma, lies 61 meV per atom below the crystal. That structure has a formation energy of −1.050 eV per atom and 21.6 Å³ per atom, and is listed with 20 atoms in its primitive cell. On its own mesh of k-points, that structure's gap is 1.0 eV in r²SCAN (a full calculation, which looks between those k-points, may find it up to 1 eV narrower, or closed).", "No moments survive from a start with parallel spins.", "The band gap is direct, at Γ."]}, "run_times": {"relaxation_and_ground_state": ["The learned potential PET-MAD, first guess at the structure, which DFT may not use (10 atoms): 14 s on 4 vCPUs (AMD EPYC).", "r²SCAN single point, 2 runs (10 atoms): 12 s (45 k-points, spin-polarised) and 16 s (192 k-points) on 4 vCPUs (AMD EPYC).", "r²SCAN relaxation (10 atoms, 45 k-points, 5 steps): 12 s on 4 vCPUs (AMD EPYC).", "r²SCAN single point with band energies, 3 runs (10 atoms, 45 k-points): from 9 s (bands at 5 k-points) to 20 s (bands at 57 k-points) on 4 vCPUs (AMD EPYC), summing to 41 s.", "Together these used 6.3 vCPU-minutes."]}}